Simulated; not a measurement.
{"formula": "LaCu3O4", "space_group": "Pm-3n", "property": "plasma frequency and Fermi velocity", "method": {"name": "r²SCAN+U (U = 3 eV on Cu)", "program": "The DFT code and BoltzTraP2 26.3.1", "known_error": "In our tests on 28 metals, its plasma frequencies missed the measured ones by 13% in the median and were mostly too high, most of all in the magnets Fe and FeSn, at 1.7 and 2.6 times the measured."}, "notes": ["BoltzTraP2 interpolated the bands from 140 irreducible k-points. The sums over the Fermi surface are at 300 K, without spin–orbit coupling. The plasma frequency is Drude's, unscreened. All electrons are taken to have one mean free path λ, which isn't calculated. Correlations that make electrons heavier are left out.", "These figures depend on the U, and this method can leave a real Mott insulator metallic.", "These are the figures of the magnetic order that is given, and can change much with that order.", "The remaining notes are on the crystal's structure and ground state.", "r²SCAN+U can choose the wrong magnetic order, or give one to a crystal that really has none."], "caution": "The crystal's structure or ground state is in some doubt; see the notes after the results.", "values": {"plasma_frequency_eV": 1.99, "rms_fermi_velocity_1e5_m_per_s": 2.75, "resistivity_times_mean_free_path_1e-16_ohm_m2": 36.8, "spin_polarisation_of_current_percent": -100}, "structure": {"cell": {"a": 5.763}, "sites": [["La", "2a", 0, 0, 0], ["Cu", "6c", 0.25, 0, 0.5], ["O", "8e", 0.25, 0.25, 0.25]], "relaxed_in": "r²SCAN+U (U = 3 eV on Cu)", "starting_structure": "a calculated one from the Alexandria database"}, "ground_state": {"method": "r²SCAN+U", "program": "dft", "energy_above_hull_meV_per_atom": 79, "magnetic_order": "ferromagnetic", "kind_of_order_is_decided_in_this_method": false}, "notes_on_the_results": {"notes": ["The mean plasma frequency is 0.00 eV for the majority spin and 1.99 eV for the minority spin, which add in squares. In these sums the two spins have 0.00 and 0.24 states per eV and atom. With one relaxation time, the current's spin polarisation is 100%, in favour of the minority spin.", "The remaining notes are on the crystal's structure and ground state.", "The magnetic order is undecided, since the lowest states are too close to rank with confidence.", "The crystal comes out as a metal with its U, which suits insulators: a U favours moments, and an order of charges or orbitals that would open a gap can be missed."]}, "run_times": {"this_property": ["r²SCAN+U single point with band energies, 5 runs (16 atoms, 500 k-points, spin-polarised): from 10 s (bands at 55 k-points) to 51 s (bands at 320 k-points) on 16 vCPUs (AMD EPYC), summing to 2.5 min.", "BoltzTraP2, band interpolation and Boltzmann transport, 3 runs (16 atoms, 8 bands): from 3 s (28 irreducible k-points) to 3 s (140 irreducible k-points) on 4 vCPUs (Intel Xeon), summing to 9 s.", "Together these used 40 vCPU-minutes."]}}